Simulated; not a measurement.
{"property": "formation energy and charge levels of a defect in a 2D semiconductor or insulator", "host": "monolayer PdSe₂ (pentagonal)", "formula": "PdSe2", "defect": "Ag on a site of Se", "symbol": "Ag_Se", "series": ["Atoms on a site of Se, in monolayer PdSe₂, with what is put in changing", "Monolayers with Ag on the site of an anion, with the host changing"], "method": "Plane-wave PAW DFT in our DFT code, on a free-standing monolayer that repeats only in its plane, with no symmetry and no vibrations. r²SCAN+rVV10 made 77 rough relaxations in a cell of 48 sites at one k-point, from different sites, remade bonds, random moves and net spins, and from the lowest neutral shapes among 120 relaxations in a learned potential. The search had no starts from the learned potential PET-MAD. In 3,051 other cases its starts gave a neutral form over 0.1 eV (4% of a typical gap) below the other first starts' in 1.0%, and such a form of another defect in 2.4%. That test covered only neutral states. r²SCAN+rVV10 relaxed the lowest few at each charge in the main cell of 72 sites at Γ, and HSE06, which has no dispersion here, relaxed the lowest few of those, and each charge's shape at the next. r²SCAN+rVV10 also tried HSE06's lowest. rev-vdW-DF2 relaxed only r²SCAN+rVV10's lowest, or failing that HSE06's. Each of these three functionals has its own lattice, which is held. Forces were brought under 0.025 eV/Å. The charges from −2 to +2 were tried. The screened hybrid is a single point on HSE06's structure. It is r²SCAN with a share of exact exchange that follows the sheet's calculated screening, from 7% at short range to 100% at long range. Spin–orbit coupling is only in the values that name it, which are single points with any moment along the normal. Each listed charge's lowest state in the main cell was tested by our DFT code's search for lower electronic states. A charged cell is corrected to a lone defect by our own form of the dielectric-slab correction (after Komsa and others, Phys. Rev. X 4, 031044), with r²SCAN+rVV10's static polarisabilities and the far atoms' potentials.", "lab_check_and_known_error": "This kind missed its lab check for levels, sites and ionisation energies, and passed it for the type of doping. The levels were measured by tunnelling in Mo and W dichalcogenides on substrates, while these sheets are free, and are themselves uncertain by 0.1 to 0.35 eV. With spin–orbit shifts added, HSE06's one-electron levels missed 21 measured depths by 0.30 eV on average (14% of the gap, against a mark of 10%), mostly by being shallower, and ordered 87% of clearly different pairs rightly. Its charge transition levels missed 12 by 0.29 eV (15%), the screened hybrid's by 0.27 (14%), and both ordered only 55% rightly. HSE06 had the measured type of doping in 24 of 26 cases, and the site, shape or spin in 10 of 14, some of them measured on thicker crystals, and two hosts' ionisation energies missed by 3% on average. Before doubtful measurements were set aside those were 25 of 29, 10 of 15 and, for three hosts, 6%. No formation energy was checked against a measurement. In r²SCAN+rVV10, and mostly in Mo and W dichalcogenides, a cell about twice as large moved formation energies and levels by 0.02 eV on average (under 1% of the mean energy or gap), though a shallow carrier's can move by 0.2. In that functional VASP repeated 49 formation energies to 0.02 eV on average (0.7% of their mean size), and 99 levels to under 0.01 eV (0.3% of the gap). In 59 cases from across this kind, a search with three times the starts found an HSE06 state that was over 0.1 eV lower (4% of a typical gap) at 10 of 195 charges, by up to 0.85 eV, though at none in a Mo or W dichalcogenide.", "definitions": "A defect counts as named while its guests stay near their sites and no other atom leaves its own by most of a bond. Other defects of the same atoms, such as swaps, weren't searched in full. Charge transition levels are thermodynamic, between the lowest shapes and spins found at each charge, and include the weakly screened energy of charging a sheet in vacuum. Of the band gaps, only the screened hybrid's and G₀W₀'s have that energy too, so a level just beyond another method's edge (a negative depth) can be inside a free sheet's gap. The screened hybrid's depths can be a few tenths of an eV too large, as its gap is mostly wider than G₀W₀'s and lacks spin–orbit coupling. A substrate or a dielectric would narrow the gap, and make donors and acceptors shallower. A carrier spreads over the cell if its mean weight on the outer half of the atoms is over 60% of that on all. A charge that is only such a carrier isn't counted, and a method that doesn't hold a charge has no value for its levels. A defect that is positive at mid-gap acts as a donor, and one that is negative as an acceptor, while a neutral one may still be a deep trap. There two charges are given where a level lies within 0.1 eV, and a neutral defect's spread carrier counts as given up. The screening length is 2π times the in-plane polarisability. One-electron levels are Kohn–Sham eigenvalues above that method's valence band, aligned by the far atoms with no charge correction. They're among the ten bands on either side of the last filled one, less those that spread over the cell. Without spin or spin–orbit coupling each holds two electrons. HSE06's solid reservoirs have r²SCAN+rVV10's cells, which are scaled to its own minimum unless they hold layers, chains or molecules. In a limit that is rich in one of the host's elements, the monolayer sets the other's, and no further compound is considered. A method in which the monolayer is unstable against its elements has no such limits. Heights count from the bent sheet, and nearest atoms are in Å from the defect's middle, with z along the normal. Moments are Hirshfeld's. A small v is a vacancy.", "notes": ["HSE06 suits metals poorly, so its formation energies that rest on metallic Pd are less sure, though the levels don't rest on that. In HSE06, r²SCAN+rVV10 and rev-vdW-DF2 that metal has a cohesion of about 3.0, 4.4 and 4.0 eV an atom.", "At the charge +2, r²SCAN+rVV10 didn't hold a further hole at the defect.", "In HSE06 the level to the charge -2 lies well inside the conduction band, and isn't listed."], "host_values": {"lattice_constants_Å": {"HSE06": [5.681, 5.846], "r²SCAN+rVV10": [5.642, 5.846], "rev-vdW-DF2": [5.678, 5.882]}, "bonds_in_HSE06_Å": {"Se–Se": [2.37], "Pd–Se": [2.43, 2.44]}, "band_gap_eV": {"HSE06": 2.21, "screened hybrid": 2.8, "r²SCAN+rVV10": 1.61, "rev-vdW-DF2": 1.39, "r²SCAN+rVV10 with spin–orbit coupling": 1.6, "G₀W₀ from r²SCAN, on HSE06's structure": 2.54}, "valence_band_from_the_vacuum_eV": {"HSE06": -5.97, "screened hybrid": -6.3, "r²SCAN+rVV10": -5.61, "rev-vdW-DF2": -5.6, "r²SCAN+rVV10 with spin–orbit coupling": -5.61}, "static_screening_length_in_r²SCAN+rVV10_Å": 28.5, "formation_energy_eV_per_formula_unit": {"HSE06": -1.3, "r²SCAN+rVV10": -0.51, "rev-vdW-DF2": -0.38}}, "formation_energy_when_neutral_eV": {"from fcc Ag and solid Se (P3_121)": {"HSE06": 2.75, "r²SCAN+rVV10": 2.74, "rev-vdW-DF2": 2.46}, "on the two limits": "They are lower bounds, since a guest's own compounds with the host's elements may form first, which can raise them by several eV.", "Se-rich, with Ag from fcc Ag": {"HSE06": 2.75, "r²SCAN+rVV10": 2.74, "rev-vdW-DF2": 2.46}, "Pd-rich, with Ag from fcc Ag": {"HSE06": 2.1, "r²SCAN+rVV10": 2.48, "rev-vdW-DF2": 2.27}}, "charge_with_the_Fermi_level_at_mid_gap": {"HSE06": "0", "screened hybrid": "0", "r²SCAN+rVV10": "0", "rev-vdW-DF2": "0"}, "charges_stable_within_the_gap": {"HSE06": [1, 0, -1], "screened hybrid": [1, 0, -1]}, "charge_transition_levels": [{"transition": "(+1/0)", "from_the_vacuum_eV": {"HSE06": -5.39, "screened hybrid": -5.45, "r²SCAN+rVV10": -5.38, "rev-vdW-DF2": -5.48, "r²SCAN+rVV10 with spin–orbit coupling": -5.38}, "above_the_valence_band_eV": {"HSE06": 0.58, "screened hybrid": 0.85, "r²SCAN+rVV10": 0.23, "rev-vdW-DF2": 0.12, "r²SCAN+rVV10 with spin–orbit coupling": 0.23}, "below_the_conduction_band_eV": {"HSE06": 1.63, "screened hybrid": 1.95, "r²SCAN+rVV10": 1.38, "rev-vdW-DF2": 1.27, "r²SCAN+rVV10 with spin–orbit coupling": 1.38}}, {"transition": "(0/-1)", "from_the_vacuum_eV": {"HSE06": -4.38, "screened hybrid": -4.5, "r²SCAN+rVV10": -4.44, "rev-vdW-DF2": -4.55, "r²SCAN+rVV10 with spin–orbit coupling": -4.44}, "above_the_valence_band_eV": {"HSE06": 1.59, "screened hybrid": 1.8, "r²SCAN+rVV10": 1.17, "rev-vdW-DF2": 1.05, "r²SCAN+rVV10 with spin–orbit coupling": 1.17}, "below_the_conduction_band_eV": {"HSE06": 0.62, "screened hybrid": 1.0, "r²SCAN+rVV10": 0.44, "rev-vdW-DF2": 0.34, "r²SCAN+rVV10 with spin–orbit coupling": 0.44}}], "agreement_of_the_methods": "HSE06, r²SCAN+rVV10 and rev-vdW-DF2 agree on the sign of the formation energy from the elements, and span 0.29 eV, or 11% of the largest. HSE06, screened hybrid, r²SCAN+rVV10 and rev-vdW-DF2 agree on its charge at mid-gap. From the vacuum, the 4 functionals' (+1/0) levels span 0.10 eV, or 5% of HSE06's gap. From the vacuum, the 4 functionals' (0/-1) levels span 0.17 eV, or 8% of HSE06's gap.", "states": [{"charge": 1, "method": "HSE06", "net_spin_μB": 0, "structure": "One Ag lies 0.73 Å outwards and 0.32 Å sideways from a site of Se, with 2 Se at 2.51 and 2.93 Å and 2 Pd at 2.74 and 2.81 Å. Around a taken site of Se, Pd–Se has closed from 3.60 to 3.08 Å. The sheet bends by 0.2 Å across the cell.", "Bader_charges_e": ["Ag +0.35"], "one_electron_levels_in_the_gap_eV": {"HSE06": ["1.26: empty, 53% on Se, 39% on Pd, 8% on Ag", "1.45: empty, 52% on Se, 43% on Pd, 5% on Ag", "2.11: empty, 52% on Se, 38% on Pd, 10% on Ag"], "r²SCAN+rVV10 with spin–orbit coupling": ["0.71 (×2): empty", "0.87 (×2): empty", "1.51 (×2): empty"]}, "charge_correction_eV": 0.69, "nearest_atoms": ["Ag 0.00 0.00 1.45", "Se -1.04 1.41 -0.35", "Pd 2.02 1.07 -0.18", "Pd -0.87 -1.93 -0.30", "Se 1.34 -2.47 0.60", "Se 1.59 3.23 0.80", "Pd -3.49 0.88 0.09", "Se 2.67 -1.20 -0.89", "Pd -0.65 3.84 0.17", "Se -3.10 -1.28 -0.92"]}, {"charge": 0, "method": "HSE06", "net_spin_μB": 1, "structure": "One Ag lies 0.52 Å outwards and 0.21 Å sideways from a site of Se, with 1 Se at 2.51 Å and 2 Pd at 2.66 and 2.79 Å. The sheet bends by 0.1 Å across the cell.", "largest_moments_μB": ["Pd 0.29", "Se 0.16", "Se 0.13", "Ag 0.13"], "Bader_charges_e": ["Ag +0.27"], "one_electron_levels_in_the_gap_eV": {"HSE06": ["0.74: up, filled, 54% on Se, 34% on Pd, 13% on Ag", "1.53: up, empty, 51% on Se, 43% on Pd, 6% on Ag", "1.45: down, empty, 53% on Se, 36% on Pd, 11% on Ag", "1.80: down, empty, 47% on Se, 45% on Pd, 8% on Ag"], "r²SCAN+rVV10 with spin–orbit coupling": ["0.51: filled", "0.85: empty", "1.02: empty", "1.15: empty"]}, "nearest_atoms": ["Ag 0.00 0.00 1.22", "Se -0.87 1.51 -0.58", "Pd 2.28 0.88 -0.12", "Pd -0.46 -2.20 -0.21", "Se 1.72 -2.73 0.70", "Se 1.77 3.07 0.76", "Pd -3.19 0.81 0.00", "Se 2.96 -1.38 -0.81", "Se -2.64 -1.37 -0.88"]}, {"charge": -1, "method": "HSE06", "net_spin_μB": 0, "structure": "One Se lies 0.85 Å outwards and 0.65 Å sideways from a site of Se, with 2 Pd at 2.48 Å and 1 Ag at 2.50 Å. One Ag lies 0.83 Å inwards and 0.54 Å sideways from a site of Se, with 3 Se at 2.50, 3.01 and 3.09 Å and 4 Pd at 2.63 (×2), 3.14 and 3.30 Å. Those two sites are 2.37 Å apart. The sheet bends by 0.5 Å across the cell.", "Bader_charges_e": ["Se -0.37", "Ag +0.14"], "one_electron_levels_in_the_gap_eV": {"HSE06": ["0.23: up, filled, 63% on Se, 26% on Pd, 11% on Ag", "0.75: up, filled, 58% on Se, 28% on Pd, 15% on Ag", "1.87: up, empty, 47% on Pd, 47% on Se, 6% on Ag", "0.23: down, filled, 63% on Se, 26% on Pd, 11% on Ag", "0.75: down, filled, 58% on Se, 28% on Pd, 15% on Ag", "1.87: down, empty, 47% on Pd, 47% on Se, 6% on Ag"], "r²SCAN+rVV10 with spin–orbit coupling": ["0.06 (×2): filled", "0.12 (×2): filled", "0.61 (×2): filled", "1.32 (×2): empty"]}, "charge_correction_eV": 0.68, "nearest_atoms": ["Se -0.70 0.69 -2.00", "Ag 0.70 -0.69 -0.46", "Pd 0.30 2.57 -0.71", "Pd -2.42 -0.32 -0.55", "Pd 0.55 -3.32 -0.32", "Pd 3.32 -0.49 -0.45", "Se 2.45 1.67 0.17", "Se -1.92 3.40 -1.19", "Se -1.65 -2.58 -1.15", "Se 2.68 -3.96 0.59", "Se -2.96 1.88 0.30", "Se 3.97 -2.75 -0.97"], "next_states_found": [{"higher_by_eV": {"HSE06": 0.07}, "net_spin_μB": 2, "structure": "One Ag lies 0.27 Å outwards and 0.14 Å sideways from a site of Se, with 2 Se at 2.52 and 3.07 Å and 2 Pd at 2.67 and 2.70 Å. The sheet bends by 0.3 Å across the cell."}]}], "run_times": ["r²SCAN+rVV10 single point in our DFT code (48 atoms): 26 s on 4 vCPUs (AMD EPYC).", "r²SCAN+rVV10 rough relaxations of the search, up to eight in turn, in our DFT code, 21 runs (48 atoms): 117 to 2,044 s each on 4 vCPUs (AMD EPYC 9755).", "relaxations with a learned potential, and not DFT (48 atoms): 2 s on one shared H100.", "r²SCAN+rVV10 single point in our DFT code, 6 runs (72 atoms): 30 to 182 s each on 16 vCPUs (AMD EPYC, AMD EPYC 9755, Intel Xeon Platinum 8488C).", "r²SCAN+rVV10 relaxation in our DFT code, 8 runs (72 atoms): 167 to 677 s each on 16 vCPUs (AMD EPYC 9755, Intel Xeon Platinum 8488C).", "HSE06 single point in our DFT code (72 atoms): 16 s on one H200.", "HSE06 relaxation in our DFT code, 14 runs (72 atoms): 13 to 37 s each on one H100.", "HSE06 search for a lower electronic state in our DFT code, 5 runs (72 atoms): 27 to 39 s each on one H100.", "r²SCAN+rVV10 search for a lower electronic state in our DFT code, 4 runs (72 atoms): 301 to 517 s each on 16 vCPUs (AMD EPYC 9755).", "screened hybrid single point in our DFT code (72 atoms): 26 s on one H200.", "screened hybrid single point with a search for a lower electronic state in our DFT code, 4 runs (72 atoms): 38 to 77 s each on one H100.", "rev-vdW-DF2 single point in our DFT code (72 atoms): 23 s on 16 vCPUs (AMD EPYC).", "rev-vdW-DF2 relaxation with a search for a lower electronic state in our DFT code, 4 runs (72 atoms): 101 to 311 s each on 16 vCPUs (AMD EPYC 9755).", "r²SCAN+rVV10 spin–orbit single point in our DFT code (72 atoms): 11 s on one H200.", "r²SCAN+rVV10 spin–orbit single point with a search for a lower electronic state in our DFT code, 4 runs (72 atoms): 17 to 30 s each on one H100."]}